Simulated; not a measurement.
{"formula": "CuInS2", "space_group": "P-4m2", "property": "point defect", "of": {"defect": "interstitial Cu"}, "method": {"name": "r²SCAN supercell at one k-point, searched from several starting structures in PBEsol, corrected for its size, and set against HSE06's band edges, with the energies of the states that are stable or nearly so from a larger supercell of 96 atoms", "program": "VASP 6.6.1, with our DFT code for the band edges and the permittivity, and pydefect 0.10.1 for the correction", "known_error": "This sort of defect wasn't checked systematically, but donors' levels deeper than 0.1 eV were 0.4 eV from measured ones on average, and anion vacancies' 0.6 eV; formation energies were 0.5 eV off for Schottky and Frenkel pairs, nearly all in halides, and a like calculation of neutral oxygen vacancies was 0.8 eV off; those tests had no larger supercell."}, "notes": ["Charges from +3 to −1 were calculated, in a supercell of 48 atoms whose images lie 10.4 Å apart. There, at one mean-value k-point, away from Γ, VASP relaxed 20 defect structures with PBEsol, and then, with r²SCAN, the best at each charge that the defect held. A relaxation stops, often at its first step in the second functional, once it is predicted to gain under 4 meV more in the first or 8 meV in the second, and that gain is counted. One that runs out of steps may have up to 50 meV left. The size correction (after Kumagai and Oba) uses a static permittivity of 11.7 to 12.3 by axis. Across a direct gap of only 0.32 eV that permittivity may be too large, and so the correction too small.", "Where Cu has a partly filled d or f shell, its levels are less sure, since r²SCAN misplaces such a shell.", "Only its likeliest places were calculated, so a lower one may have been missed. Only the nearest neighbours are listed, so longer bonds may be left out.", "The remaining notes are on the crystal's structure and ground state.", "r²SCAN puts Cu's and Ag's filled d levels too high, so such a compound's gap is typically 0.6 to 1.1 eV too narrow, and can close."], "caution": "Some of these results are doubtful; see the notes after them.", "values": {"host_band_gap_eV": 1.12, "stable_charges": [1, 0], "transition_levels": [{"charges": "+1/0", "above_valence_band_eV": 1.11, "below_conduction_band_eV": 0.01, "kind": "shallow donor"}], "formation_energy_with_fermi_level_at_valence_band_top_eV": {"+1": 0.54, "0": 1.66}, "formation_energy_with_fermi_level_in_mid_gap_eV": 1.11, "growth_for_these_energies": {"favours_the_defect": "most", "chemical_potentials_from_elements_at_0_K_eV": {"Cu": 0.0}, "in_equilibrium_with": ["elemental Cu"]}, "opposite_growth": {"chemical_potentials_from_elements_at_0_K_eV": {"Cu": -0.58}, "in_equilibrium_with": ["solid Cu₂InS₃ from Alexandria", "solid CuIn₅S₈ from the Materials Project"], "adds_to_formation_energy_eV": 0.58}}, "structure": {"cell": {"a": 3.932, "c": 5.49}, "sites": [["Cu", "1a", 0, 0, 0], ["In", "1c", 0.5, 0.5, 0.5], ["S", "2g", 0, 0.5, 0.2222]], "relaxed_in": "r²SCAN", "starting_structure": "a calculated one from the Open Quantum Materials Database"}, "ground_state": {"method": "r²SCAN", "program": "our DFT code", "energy_above_hull_meV_per_atom": 0, "magnetic_order": "none"}, "notes_on_the_results": {"notes": ["Aligned by the mean electrostatic potential, HSE06's valence-band top lies 0.68 eV below r²SCAN's, and its conduction-band bottom 0.10 eV above r²SCAN's, whose gap is 0.34 eV with the supercell's settings. Unless it is said below, a deep level stays put while those edges move, so its depth changes by that edge's shift.", "With r²SCAN, VASP also relaxed the states that are stable or nearly so in a larger supercell, of 96 atoms whose images lie 13.5 Å apart, and corrected them likewise. That changed their energies by −0.01 eV at +1. The results include those changes, while the structures and any other state's energy are the first cell's. Counting from the valence-band top, the first cell alone gave (+1/0) shallow, about 0.011 eV from the conduction-band bottom by a hydrogen-like model.", "The level (+1/0) is shallow: no deeper state of its electron was found by a search that began in PBEsol, and a hydrogen-like model with a calculated band mass of 0.12 free-electron masses binds it by roughly 0.011 eV.", "At a charge of +1, it has 4 S at 2.47 Å, 2 Cu at 2.67 Å and 4 In at 2.91 to 2.94 Å.", "With the Fermi level at the valence-band top, the formation energy is 3.96 eV at a charge of −1. By these runs that charge is never stable, and in a larger cell the defect may not keep it.", "Another form of this crystal is 1 meV per atom lower, so this one may be unstable to a distortion that this supercell can't hold."]}, "run_times": {"this_property": ["Our DFT code, r²SCAN single point (4 atoms, 96 k-points): 11 s on 4 vCPUs (AMD EPYC 7R43).", "Our DFT code, HSE06 single point with band energies (4 atoms, 245 k-points, bands at 4 k-points): 37 s on 16 vCPUs (AMD EPYC).", "Our DFT code, r²SCAN single point with band energies (4 atoms, 216 k-points, bands at 4 k-points): 7 s on 4 vCPUs (AMD EPYC).", "Our DFT code, r²SCAN DFPT Γ-point phonons, permittivity and Born charges with their ground state (4 atoms, 490 k-points, 5,415-point k-mesh for the density and further k-points of its own for the field's response): 2.0 min on 4 vCPUs (Intel Xeon Platinum 8488C).", "pydefect, finite-size charge corrections, 22 runs: 2 to 3 s each on 4 vCPUs (Intel Xeon), summing to 50 s.", "Its runs, timed or not, include those on the perfect crystal, and any on an element, but not those behind its hull of competing phases."]}}